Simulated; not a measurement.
{"formula": "Li2InSbBr6", "space_group": "R-3", "property": "relaxed structure and formation energy", "method": {"name": "r²SCAN+rVV10", "program": "dft"}, "notes": ["A learned potential took the relaxation's first steps, and DFT finished it. No distortion of lower symmetry was looked for, except any that an order of spins or orbitals brings, so the crystal may be unstable against one.", "The values with spin–orbit coupling rest on a further run, with no atom moved. All the others leave it out.", "The hull is built from a list of measured and predicted phases of these elements, in the same method. Most of those were relaxed by a learned potential and then loosely by DFT, which in a few left the potential's cell as it was.", "The formation energy is relative to bcc Li, fcc In, rhombohedral Sb and solid Br₂.", "Our list of phases has no other structure of this formula, so none was compared.", "The gap of a halide in r²SCAN+rVV10 is typically 25 to 35% too narrow, by our tests.", "With spin–orbit coupling a gap in r²SCAN+rVV10 is usually too narrow, so it needn't be nearer the real one than the gap without."], "structure": {"cell": {"a": 6.868, "c": 23.082}, "sites": [["Li", "6c", 0, 0, 0.169], ["In", "3a", 0, 0, 0], ["Sb", "3b", 0, 0, 0.5], ["Br", "18f", -0.0048, 0.3369, 0.5679]], "relaxed_in": "r²SCAN+rVV10", "before_relaxation": {"source": "a calculated one from the Alexandria database", "space_group": "R-3", "cell": {"a": 6.998, "c": 23.64}, "sites": [["Li", "6c", 0, 0, 0.1696], ["In", "3a", 0, 0, 0], ["Sb", "3b", 0, 0, 0.5], ["Br", "18f", 0.0001, 0.3379, 0.5662]]}}, "values": {"formation_energy_eV_per_atom": -1.076, "energy_above_hull_meV_per_atom": 110, "cohesive_energy_eV_per_atom": 2.83, "band_gap_eV": 2.06, "gap_is_direct": false, "least_direct_gap_eV": 2.17, "density_g_per_cm3": 3.86, "volume_Å3_per_atom": 31.43, "magnetic_order": "none", "formation_energy_with_spin_orbit_eV_per_atom": -1.068, "band_gap_with_spin_orbit_eV": 1.87, "least_direct_gap_with_spin_orbit_eV": 1.87, "dimensions_of_bonding": 3, "is_polar": false, "nearest_neighbours_Å": {"Li–Br": 2.71, "Sb–Br": 2.81, "In–Br": 3.23}, "neighbours": {"Li": "6 Br (3 at 2.71 and 3 at 2.81 Å) [LiBr₆ octahedron]", "In": "6 Br at 3.23 Å [InBr₆ octahedron, angles 76 to 104°]", "Sb": "6 Br at 2.81 Å [SbBr₆ octahedron]", "Br": "2 Li at 2.71 and 2.81 Å, 1 Sb at 2.81 Å and 1 In at 3.23 Å"}, "shortest_distances_of_other_pairs_Å": {"Li–In": 3.9, "Li–Sb": 3.97, "Li–Li": 3.97}, "lowest_mixture_of_other_formulas": [{"formula": "InBr3", "space_group": "C2/m", "share_of_atoms": 0.4, "formation_energy_eV_per_atom": -1.007, "structure_is_from": "the Materials Project"}, {"formula": "LiBr", "space_group": "Fm-3m", "share_of_atoms": 0.4, "formation_energy_eV_per_atom": -1.736, "structure_is_from": "the Materials Project"}, {"formula": "SbBr3", "space_group": "Pnma", "share_of_atoms": 0.133, "formation_energy_eV_per_atom": -0.663, "structure_is_from": "the Materials Project"}, {"formula": "Sb", "share_of_atoms": 0.067}], "energy_above_that_mixture_meV_per_atom": 110}, "notes_on_the_results": {"notes": ["Through its 6 Br, Li shares a face with 1 In, edges with 3 Li and 3 Sb, and corners with 3 In. Through its 6 Br, In shares faces with 2 Li, and corners with 6 Li and 6 Sb. Through its 6 Br, Sb shares edges with 6 Li, and corners with 6 In.", "No moments survive from a start with parallel spins.", "The band gap is indirect, from Γ to the zone-boundary point k = (0, 0.5, 1). The least direct gap lies at Γ. Here k is in the reciprocal axes of the conventional cell."], "on_the_method": {"known_error": "On compounds with a large volume per atom in our tests, it missed measured formation enthalpies by 0.06 eV per atom and volumes by 1.7% on average. Its competing phases and elements may have used any of our builds. Put on one zero, their energies agreed within 0.13 meV per atom in nine of ten, but about one magnetic run in fifty ended in another state."}}, "run_times": {"relaxation_and_ground_state": ["The learned potential PET-MAD, first guess at the structure, which DFT may not use (10 atoms): 15 s on 4 vCPUs (Intel Xeon).", "r²SCAN+rVV10 single point, 2 runs (10 atoms): 7 s (25 k-points) and 14 s (32 k-points, spin-polarised) on 4 vCPUs (Intel Xeon).", "r²SCAN+rVV10 relaxation (10 atoms, 32 k-points, 7 steps): 21 s on 4 vCPUs (Intel Xeon).", "r²SCAN+rVV10 relaxation (10 atoms, 196 k-points, 2 steps): 8 s on 16 vCPUs (Intel Xeon).", "r²SCAN+rVV10 single point with band energies (10 atoms, 32 k-points, bands at 51 k-points): 6 s on 16 vCPUs (Intel Xeon).", "r²SCAN+rVV10 single point with band energies (10 atoms, 32 k-points, bands at 25 k-points): 9 s on 4 vCPUs (Intel Xeon).", "r²SCAN+rVV10+SOC single point with band energies, 2 runs (10 atoms, 25 k-points): 7 s (bands at 8 k-points) and 9 s (with a search for the band edges over many further k-points) on 16 vCPUs (Intel Xeon).", "Together these used 12 vCPU-minutes."]}}